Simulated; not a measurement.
{"formula": "Bi2Te3", "space_group": "R-3m", "property": "phonon spectrum", "method": {"name": "harmonic phonons by finite displacements in r²SCAN+rVV10", "program": "The DFT code for the forces and phonopy 4.13 for the interpolation, with our own scripts for the force constants and sums", "known_error": "In our tests of r²SCAN on insulators without moments, the highest optical frequency at Γ, without any longitudinal shift, was typically 1.3% from the measured one (91 crystals) and the entropy at 298 K 1.2% (62), with nine in ten within about 6 and 4%, but one soft polar mode was 30% too low."}, "notes": ["The force constants are from frozen waves at 4 distinct wavevectors, on a superlattice that is at least 8 Å across.", "The LO–TO splitting is from Born charges and ε∞ found by perturbation theory with r²SCAN.", "The sums over the modes are given whether or not the crystal survives to each temperature, and leave out anharmonicity and thermal expansion.", "An instability between the calculated wavevectors could be missed, as could a weak one to a uniform strain.", "The Debye temperature is that of a Debye spectrum with the same mean frequency, and can lie far from the usual one, which rests on the sound waves.", "The dispersion's lines are in the reciprocal axes of the conventional cell, and run from Γ up to the wave that doubles the primitive cell. A point with * is interpolated, which is least sure for the lowest branches, and can make a real mode imaginary. At ζ = 0 the longitudinal modes have their shift for that direction. On a superlattice under 10 Å across, a low mode with * can be off by half or more, as one was in our test of HfVGe.", "Wavevectors q are in the reciprocal axes of the conventional cell.", "The vibrations are calculated without spin–orbit coupling, which can shift them with such heavy atoms.", "The remaining notes are on the crystal's structure and ground state.", "The ground state's two gaps alone don't show whether spin–orbit coupling has inverted the bands.", "Without spin–orbit coupling, the gap in r²SCAN+rVV10 of a compound of Pb, Bi or Po can be far wider than the real one, as it is in PbTe and Bi₂Te₃.", "With spin–orbit coupling a gap in r²SCAN+rVV10 is usually too narrow, unless the bands are inverted, so it needn't be nearer the real one than the gap without."], "caution": "Some of these results are doubtful; see the notes after them.", "structure": {"cell": {"a": 4.393, "c": 31.47}, "sites": [["Bi", "6c", 0, 0, 0.3982], ["Te", "3a", 0, 0, 0], ["Te", "6c", 0, 0, 0.2141]], "relaxed_in": "r²SCAN+rVV10", "starting_structure": "a measured one from the Crystallography Open Database"}, "values": {"has_imaginary_modes": false, "highest_frequency_cm-1": 146, "optical_frequencies_at_gamma_cm-1": [39, 39, 61, 65, 65, 103, 103, 110, 110, 110, 136, 146], "frequencies_at_zone_boundary_cm-1": {"q = (0, 0, 3/2)": [15, 15, 23, 36, 36, 55, 77, 77, 105, 105, 106, 106, 117, 145, 146], "q = (1/2, 0, 1/2)": [31, 37, 52, 52, 57, 70, 74, 85, 99, 101, 102, 105, 110, 119, 132], "q = (0, 1/2, 1)": [34, 39, 50, 51, 56, 71, 79, 83, 96, 100, 104, 108, 109, 122, 132]}, "dispersion_cm-1": {"(ζ, 0, 0)": {"ζ = 0": [0, 0, 0, 39, 39, 61, 65, 100, 103, 110, 110, 110, 127, 136, 146], "ζ = 3/8*": [35, 38, 47, 48, 58, 72, 81, 88, 95, 98, 102, 106, 112, 122, 133], "ζ = 3/4*": [37, 38, 42, 43, 54, 65, 84, 97, 97, 100, 101, 114, 119, 128, 136], "ζ = 9/8*": [23, 26, 34, 39, 44, 55, 77, 101, 101, 106, 107, 111, 119, 138, 141], "ζ = 3/2": [34, 39, 50, 51, 56, 71, 79, 83, 96, 100, 104, 108, 109, 122, 132]}, "(ζ, ζ, 0)": {"ζ = 0": [0, 0, 0, 39, 39, 61, 65, 100, 103, 110, 110, 110, 127, 136, 146], "ζ = 1/6*": [35, 41, 45, 48, 54, 65, 83, 92, 96, 99, 101, 113, 119, 127, 129], "ζ = 1/4*": [39, 42, 50, 52, 59, 72, 85, 92, 93, 98, 103, 105, 108, 121, 121], "ζ = 1/3*": [40, 42, 51, 51, 64, 79, 90, 90, 92, 99, 99, 104, 105, 117, 117], "ζ = 1/2": [34, 39, 50, 51, 56, 71, 79, 83, 96, 100, 104, 108, 109, 122, 132]}, "(0, 0, ζ)": {"ζ = 0": [0, 0, 0, 39, 39, 61, 65, 65, 103, 103, 110, 110, 117, 144, 146], "ζ = 3/8*": [6, 6, 8, 38, 38, 60, 67, 67, 103, 103, 109, 109, 117, 144, 146], "ζ = 3/4*": [11, 11, 15, 37, 37, 58, 71, 71, 104, 104, 109, 109, 117, 144, 146], "ζ = 9/8*": [14, 14, 20, 37, 37, 56, 75, 75, 104, 104, 107, 107, 117, 145, 146], "ζ = 3/2": [15, 15, 23, 36, 36, 55, 77, 77, 105, 105, 106, 106, 117, 145, 146]}}, "density_of_states": {"bin_width_cm-1": 10, "percent_of_modes": [0, 1, 1, 9, 12, 10, 3, 5, 7, 15, 16, 8, 7, 4, 1]}, "mean_frequency_cm-1": 83, "mean_frequency_by_element_cm-1": {"Bi": 69, "Te": 92}, "debye_temperature_of_the_mean_frequency_K": 158, "widest_gap_cm-1": 0, "zero_point_energy_meV_per_atom": 15.4, "vibrational_free_energy_meV_per_atom": {"50 K": 13, "100 K": 4, "200 K": -31, "298 K": -77, "600 K": -265, "1000 K": -574}, "vibrational_entropy_J_per_K_mol_atoms": {"50 K": 11.1, "100 K": 24.5, "200 K": 40.6, "298 K": 50.3, "600 K": 67.6, "1000 K": 80.3}, "isochoric_heat_capacity_J_per_K_mol_atoms": {"50 K": 15.8, "100 K": 21.9, "200 K": 24.1, "298 K": 24.6, "600 K": 24.9, "1000 K": 24.9}, "isochoric_specific_heat_at_298_K_J_per_g_K": 0.153, "mean_on_site_force_constant_N_per_m": {"Bi": 73, "Te": 68}, "rms_displacement_along_one_axis_at_298_K_Å": {"Bi": 0.119, "Te": 0.108}, "rms_displacement_along_one_axis_at_0_K_Å": {"Bi": 0.038, "Te": 0.041}, "rms_displacement_by_axis_at_298_K_Å": {"Bi": {"c": 0.134, "perpendicular to c": 0.11}, "Te": {"c": 0.117, "perpendicular to c": 0.103}}}, "measured": ["The measured standard entropy is 52.22 J/(K·mol of atoms), at 298 K (assessed by Robie and Hemingway, U.S. Geological Survey Bulletin 2131, 1995).", "The measured highest Raman-active phonon that isn't an LO mode is 134 cm⁻¹, by Raman scattering, on a single crystal (Richter et al., Physica Status Solidi B, 1977).", "A measured entropy includes any share of the spins and of the conduction electrons, and what expansion adds, which a value at a fixed volume leaves out.", "A measured frequency includes anharmonicity, which a harmonic one leaves out, and a mode that the measurement doesn't see can lie higher.", "Measured: Debye temperature 155 K (calorimetric, low-temperature limit).", "Measured: Debye temperature 155 K (calorimetric, near 0 K, from T^3 law).", "Measured: heat capacity 124.7 J/(mol K), or 24.94 J/(K·mol of atoms) (298 K).", "Measured: heat capacity 124 J/(mol K) (polycrystal, 300 K).", "Measured: heat capacity 124.7 J/(mol K) (298 K).", "Measured: highest zone-centre phonon 134 cm⁻¹ (single crystal, 298 K, A1g Raman mode, bulk, Raman spectroscopy).", "Measured: highest zone-centre phonon 133 cm⁻¹ (rhombohedral, 300 K, Raman).", "Measured: highest zone-centre phonon 132.1 cm⁻¹ (Raman).", "Measured: standard entropy 260.9 J/(mol K) (298 K).", "Measured: standard entropy 261.1 J/(mol K) (hexagonal, 298 K).", "Measured: standard entropy 52.18 J/(K·mol of atoms) (298 K)."], "ground_state": {"method": "r²SCAN+rVV10", "program": "dft", "energy_above_hull_meV_per_atom": 0, "magnetic_order": "none"}, "notes_on_the_results": {"notes": ["The optical frequencies at Γ are without the shift of the longitudinal modes, which takes none above the highest.", "The zone's boundary is listed only where a wave doubles the cell. The softest mode there has 62% of its kinetic energy on Bi and 38% on Te, and moves the atoms mostly perpendicular to c. Bi moves furthest.", "The spectrum has no gap wider than 6 cm⁻¹.", "The displacements are rough, since they rest on long waves that slide layers, chains or molecules past one another.", "The remaining notes are on the crystal's structure and ground state.", "Learned potentials relaxed some other structures of this formula and put them higher, and DFT didn't calculate them, so one may still be lower."]}, "run_times": {"this_property": ["r²SCAN+rVV10 single point (5 atoms, 392 k-points): 62 s on 4 vCPUs (Intel Xeon).", "r²SCAN+rVV10 single point, 21 runs: from 33 s (5 atoms, 392 k-points) to 5.5 min (10 atoms, 196 k-points) on 16 vCPUs (Intel Xeon), summing to 31 min.", "r²SCAN DFPT permittivity and Born charges with their ground state (5 atoms, 338 k-points, 4,096-point k-mesh for the field's response in a reduced basis): 35 min on 32 vCPUs (Intel Xeon).", "phonopy, phonon spectrum and thermal properties from given force constants (5 atoms): 2 s on 4 vCPUs (AMD EPYC).", "phonopy, phonon density of states from given force constants (5 atoms): 2 s on 4 vCPUs (AMD EPYC).", "phonopy, phonon dispersion from given force constants (5 atoms): 1 s on 4 vCPUs (AMD EPYC).", "Together these used 27 vCPU-hours."]}}